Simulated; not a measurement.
{"formula": "Eu2VO4", "space_group": "C2/m", "property": "electric field gradients and quadrupole couplings", "method": {"name": "r²SCAN+U (U = 1 eV on V)", "program": "dft", "known_error": "In our tests on 74 crystals, none a known magnet or with a U, 83 quadrupole couplings lay typically 10% from the measured ones, but small ones can be far off, and in four salts with nearly degenerate d orbitals Fe's Mössbauer splittings were mostly 1.6 to 3 times too large."}, "notes": ["The gradients are for atoms at rest. Vzz is the tensor's principal value of largest size. A coupling is the size of eQVzz/h, for the isotope's tabulated quadrupole moment Q (Stone, IAEA, INDC(NDS)-0833, 2021). A site's number counts its element's sites in the structure's order.", "Spin–orbit coupling is left out, which can move the gradients at and beside Eu. In our tests it moved some heavy elements' by next to nothing, and Bi's in Bi₂Se₃ by over half.", "The gradients are those of the magnetic state, whose order, uneven filling of the orbitals or slight distortion can give a site a gradient or an asymmetry that the structure's symmetry forbids. Where it makes a site's atoms differ, the largest is given. An NQR line leaves out the hyperfine field of that order, which would split it.", "The remaining notes are on the crystal's structure and ground state.", "r²SCAN can make the volume of a compound of divalent Eu 5% too small.", "r²SCAN+U can choose the wrong magnetic order, or give one to a crystal that really has none.", "With a U, an order of the d orbitals can distort a crystal far more than it really does."], "caution": "Some of these results are doubtful; see the notes after them.", "structure": {"cell": {"a": 13.006, "b": 3.769, "c": 3.855, "beta": 106.98}, "sites": [["Eu", "4i", 0.3555, 0, 0.3544], ["V", "2a", 0, 0, 0], ["O", "2b", 0, 0.5, 0], ["O", "2c", 0, 0, 0.5], ["O", "4i", 0.1677, 0, 0.1689]], "relaxed_in": "r²SCAN+U (U = 1 eV on V)", "starting_structure": "a measured one from the Crystallography Open Database"}, "values": {"sites": {"Eu": {"Vzz_1e21_V_per_m2": null}, "V": {"Vzz_1e21_V_per_m2": -1.01, "asymmetry": 0.84, "Vzz_axis": "along c (towards a neighbouring O)", "isotope": "51V", "quadrupole_coupling_size_MHz": 1.27, "highest_NQR_line_MHz": 0.252}, "O1": {"Vzz_1e21_V_per_m2": 0.23, "asymmetry": 0.34, "isotope": "17O", "quadrupole_coupling_size_MHz": 0.143, "highest_NQR_line_MHz": 0.042}, "O2": {"Vzz_1e21_V_per_m2": -1.81, "asymmetry": 0.73, "isotope": "17O", "quadrupole_coupling_size_MHz": 1.12, "highest_NQR_line_MHz": 0.31}, "O3": {"Vzz_1e21_V_per_m2": -0.3, "asymmetry": 0.62, "isotope": "17O", "quadrupole_coupling_size_MHz": 0.189, "highest_NQR_line_MHz": 0.053}}}, "ground_state": {"method": "r²SCAN+U", "program": "dft", "energy_above_hull_meV_per_atom": 0, "magnetic_order": "ferromagnetic", "kind_of_order_is_decided_in_this_method": false}, "notes_on_the_results": {"notes": ["In 10²¹ V/m², Vzz comes out as −13.2 (asymmetry 0.01) at Eu. That isn't given as a value, since the f shell isn't half full, and this calculation can't be relied on for which of its orbitals are filled.", "By Löwdin's projections, V's d orbitals hold 3.33 electrons, and dxy + dx²−y² − (dxz + dyz)/2 − dz² is +0.03, with z along the axis of Vzz. These counts move charge from anions to cations, so they compare only between sites with like neighbours, and to about 0.03 electron. A positive imbalance makes Vzz more positive, but uneven p orbitals, which aren't counted, often outweigh it.", "At O1, O2 and O3, a coarser mesh of k-points may change the gradient by up to a quarter, or by 0.04 × 10²¹ V/m² where it is small.", "Where the asymmetry is near 1, Vzz's sign and axis say little.", "The remaining notes are on the crystal's structure and ground state.", "The crystal's structure is within 0.1 Å of space group I4/mmm.", "The crystal's relaxation began in space group I4/mmm with 7 atoms in the primitive cell, and didn't keep that symmetry.", "Learned potentials relaxed some other structures of this formula and put them higher, and DFT didn't calculate them, so one may still be lower.", "The lowest calculated mixture of competing phases rests on the fitted energy of V, with which that metal's compounds are usually off by 0.1 eV for each of its atoms, and seldom by over 0.3. Alloys and other metal-rich compounds of V are left out in r²SCAN+U, and one of them might lower the mixture.", "The magnetic order is undecided, since an order that lay near or below parallel spins in rougher runs has no final run on this structure.", "Relaxing the crystal in its magnetic order failed or led to another order, so its structure is not its own minimum.", "The electrons with a U may settle in several states, and this is the lowest that a search found in this cell.", "r²SCAN puts europium's filled 4f states too high, which often closes a gap, and then makes its magnetic order unreliable. In that functional the crystal's electrons nearly fill whole bands, so the real one may well be a semiconductor."]}, "run_times": {"this_property": ["r²SCAN+U single point with electric field gradients, 2 runs (14 atoms, spin-polarised): 64 s (525 k-points) and 2.1 min (1,125 k-points) on 16 vCPUs (AMD EPYC).", "r²SCAN+U single point (14 atoms, 588 k-points, spin-polarised): 2.1 min on 16 vCPUs (AMD EPYC).", "Together these used 85 vCPU-minutes."]}}